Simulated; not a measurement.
{"formula": "Pr2Co12P7", "space_group": "P-6", "property": "orbital make-up of the electronic states", "method": {"name": "r²SCAN, with Löwdin's projections of the states", "program": "our DFT code", "known_error": "In our tests on 61 crystals, our DFT code and VASP agreed within 0.05 eV on a centre and 1 point on a share nine times in ten, but another choice of orbitals often changes a share by 10 to 60% of itself, and typically moves a centre by 0.1 eV, or by 0.3 for an early metal's d and 0.7 for a metal's p."}, "notes": ["Our DFT code projects the states on free atoms' orbitals, made orthogonal by Löwdin's method, and our own script averages over energy, so counts and shares are approximate.", "A shell's centre is the mean energy of the middle 80% of its filled states, over all its element's atoms, and its marks are the means around their 10% and 90% points. Its count includes its share of the bonds, so a formally empty shell has one too.", "Energies are from the Fermi level, and states are counted down to −12 eV, or −17 for Pr 5d and P 3p. A shell may have gaps between its marks, so its centre is a mean and needn't be a level. Weight in a distant band can pull a mark far out, and the centre too.", "Densities of states are of both spins, and are converged to about 5%, except beside narrow peaks and in dips. Those at the Fermi level are averaged over about 0.1 eV, so beside a steep edge they take in its tail.", "The rest of the states lies in shells that aren't named, such as most elements' outer s, or in no orbital, as between the atoms. Most metals' empty p shells aren't projected on, so their neighbours' counts and shares take in part of that weight.", "The d shell of Pr is wide enough to take in part of the neighbours' states, so its weight in the filled states and at the Fermi level can be too high.", "The remaining notes are on the crystal's structure and ground state.", "Pr is calculated as trivalent, with its 4f electrons held in the core, so their moment and levels are left out. Its PAW file is pslibrary's, regenerated with an added f projector that was set by agreement with VASP.", "r²SCAN puts the magnetic metals Cr, Fe and Co too low in energy beside many of their compounds, so one that has been made can seem unstable, most of all where that element is among its competing phases.", "r²SCAN can give a metal moments that are too large, or that the real one lacks, and can choose the wrong order."], "structure": {"cell": {"a": 9, "c": 3.699}, "sites": [["Pr", "1a", 0, 0, 0], ["Pr", "1d", "1/3", "2/3", 0.5], ["Co", "3j", 0.0908, 0.3916, 0], ["Co", "3j", 0.3961, 0.2137, 0], ["Co", "3k", 0.0476, 0.7611, 0.5], ["Co", "3k", 0.5519, 0.1266, 0.5], ["P", "1e", "2/3", "1/3", 0], ["P", "3j", 0.0733, 0.6372, 0], ["P", "3k", 0.2697, 0.0417, 0.5]], "relaxed_in": "r²SCAN", "starting_structure": "a calculated one from the Materials Project"}, "values": {"filled_shells": {"Pr 5d": {"electrons_per_atom": 2.7, "centre_eV": -3.4, "lower_mark_eV": null, "upper_mark_eV": -0.6}, "Co 3d": {"electrons_per_atom": 7.9, "centre_eV": -2.25, "lower_mark_eV": -4.8, "upper_mark_eV": -0.8}, "P 3p": {"electrons_per_atom": 3.7, "centre_eV": -5.22, "lower_mark_eV": -7.1, "upper_mark_eV": -2.4}}, "states_at_the_fermi_level_per_eV_per_atom": 0.39, "mean_states_per_eV_per_atom_in_ranges_from_the_fermi_level": {"−1.5 to 0 eV": 1.11, "−0.3 to 0 eV": 0.38, "0 to 0.3 eV": 0.32, "0 to 1.5 eV": 0.56}, "shares_at_the_fermi_level_percent": {"Co 3d": 67, "P 3p": 18, "Pr 5d": 9, "the rest": 6}, "states_at_the_fermi_level_per_eV_per_atom_of_its_element": {"Pr 5d": 0.37, "Co 3d": 0.46, "P 3p": 0.21}}, "ground_state": {"method": "r²SCAN", "program": "our DFT code", "energy_above_hull_meV_per_atom": 12, "magnetic_order_without_4f_moments": "ferromagnetic"}, "notes_on_the_results": {"notes": ["Part of Pr 5d lies far down, among the s bands, which pull its lower mark down to −9.8 eV, so that isn't given as a value.", "Within 1.5 eV of the Fermi level the density of states, per eV and atom and averaged over about 0.1 eV, is highest (1.99) at −1.35 eV. It stays above half of that from −2.93 to −0.68 eV, which reaches beyond those 1.5 eV. Within 1.5 eV of the Fermi level it is lowest (0.29) at +0.20 eV."]}, "run_times": {"this_property": ["Our DFT code, r²SCAN single point with density of states (21 atoms, 250 k-points, 1,458-point k-mesh for the density of states, spin-polarised): 3.2 min on 16 vCPUs (AMD EPYC)."]}}